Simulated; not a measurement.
{"formula": "RbBeScSe3", "space_group": "P2_1/m", "property": "relaxed structure and formation energy", "method": {"name": "r²SCAN+rVV10", "program": "dft"}, "notes": ["A learned potential took the relaxation's first steps, and DFT finished it. No distortion of lower symmetry was looked for, except any that an order of spins or orbitals brings, so the crystal may be unstable against one.", "The hull is built from a list of measured and predicted phases of these elements, in the same method. Most of those were relaxed by a learned potential and then loosely by DFT, which in a few left the potential's cell as it was.", "In our tests the cohesive energies of 22 transition metals missed by 0.4 eV per atom on average, and a compound carries its elements' errors in proportion.", "A label such as Se1 counts that element's sites, in the structure's order.", "The formation energy is relative to bcc Rb, hcp Be, hcp Sc (ferromagnetic in r²SCAN+rVV10, unlike the real metal; the moments lower that metal by about 40 meV per Sc atom) and trigonal Se.", "The gap in r²SCAN+rVV10 is typically 20 to 30% too narrow, by our tests."], "values": {"formation_energy_eV_per_atom": -1.547, "energy_above_hull_meV_per_atom": 22, "cohesive_energy_eV_per_atom": 4.39, "band_gap_eV": 1.94, "gap_is_direct": true, "least_direct_gap_eV": 1.94, "density_g_per_cm3": 4.05, "volume_Å3_per_atom": 25.72, "magnetic_order": "none", "dimensions_of_bonding": 3, "is_polar": false, "nearest_neighbours_Å": {"Be–Se": 2.2, "Sc–Se": 2.65, "Rb–Se": 3.38}, "neighbours": {"Rb": "7 Se at 3.38 to 3.49 Å", "Be": "4 Se (1 at 2.20, 1 at 2.27 and 2 at 2.33 Å) [BeSe₄ tetrahedron]", "Sc": "6 Se at 2.65 to 2.83 Å [ScSe₆ octahedron, angles 85 to 96°]", "Se1": "1 Be at 2.20 Å, 2 Sc at 2.70 Å and 3 Rb (1 at 3.44 and 2 at 3.46 Å)", "Se2": "3 Sc (1 at 2.65 and 2 at 2.69 Å) and 2 Rb at 3.38 Å", "Se3": "3 Be (1 at 2.27 and 2 at 2.33 Å), 1 Sc at 2.83 Å and 2 Rb at 3.49 Å"}, "shortest_distances_of_other_pairs_Å": {"Be–Be": 2.76, "Be–Sc": 3.27, "Sc–Sc": 3.74, "Rb–Rb": 3.85, "Rb–Be": 3.98}, "lowest_mixture_of_other_formulas": [{"formula": "RbScSe2", "space_group": "R-3m", "share_of_atoms": 0.667, "formation_energy_eV_per_atom": -1.867, "structure_is_by_analogy": true}, {"formula": "BeSe", "space_group": "F-43m", "share_of_atoms": 0.333, "formation_energy_eV_per_atom": -0.943, "structure_is_from": "the Materials Project"}], "energy_above_that_mixture_meV_per_atom": 12}, "structure": {"cell": {"a": 9.208, "b": 3.847, "c": 9.401, "beta": 112.03}, "sites": [["Rb", "2e", 0.2131, 0.25, 0.2422], ["Be", "2e", 0.0795, 0.25, 0.606], ["Sc", "2e", 0.6679, 0.25, 0.138], ["Se", "2e", 0.1224, 0.25, 0.8523], ["Se", "2e", 0.5237, 0.25, 0.8351], ["Se", "2e", 0.8186, 0.25, 0.4611]], "relaxed_in": "r²SCAN+rVV10", "before_relaxation": {"source": "a calculated one from the Alexandria database", "space_group": "P2_1/m", "cell": {"a": 9.37, "b": 3.876, "c": 9.613, "beta": 112.83}, "sites": [["Rb", "2e", 0.2126, 0.25, 0.2395], ["Be", "2e", 0.0803, 0.25, 0.6042], ["Sc", "2e", 0.6668, 0.25, 0.1391], ["Se", "2e", 0.1245, 0.25, 0.8477], ["Se", "2e", 0.5245, 0.25, 0.8383], ["Se", "2e", 0.8199, 0.25, 0.4611]]}}, "notes_on_the_results": {"notes": ["Through its 4 Se, Be shares edges with 2 Be and 2 Sc, and corners with 2 Be (Be–Se–Be 111°) and 1 Sc. Through its 6 Se, Sc shares edges with 2 Be and 4 Sc, and a corner with 1 Be. That count leaves out Rb.", "The crystal lies 22 meV per atom above another structure of this formula, one from OQMD in space group Cmcm. That structure has a formation energy of −1.569 eV per atom and 24.8 Å³ per atom, and is listed with 12 atoms in its primitive cell. On its own mesh of k-points, that structure's gap is 1.9 eV in r²SCAN+rVV10.", "No moments survive from a start with parallel spins.", "The band gap is direct, at Γ."], "on_the_method": {"known_error": "On compounds with a large volume per atom in our tests, it missed measured formation enthalpies by 0.06 eV per atom and volumes by 1.7% on average. Its competing phases and elements may have used any of our builds. Put on one zero, their energies agreed within 0.13 meV per atom in nine of ten, but about one magnetic run in fifty ended in another state."}}, "run_times": {"relaxation_and_ground_state": ["The learned potential PET-MAD, first guess at the structure, which DFT may not use (12 atoms): 13 s on 4 vCPUs (AMD EPYC).", "r²SCAN+rVV10 single point (12 atoms, 36 k-points, spin-polarised): 30 s on 4 vCPUs (Intel Xeon).", "r²SCAN+rVV10 single point (12 atoms, 120 k-points): 9 s on 16 vCPUs (Intel Xeon).", "r²SCAN+rVV10 relaxation (12 atoms, 36 k-points, 6 steps): 17 s on 16 vCPUs (Intel Xeon).", "r²SCAN+rVV10 single point with band energies (12 atoms, 36 k-points, bands at 85 k-points): 14 s on 16 vCPUs (Intel Xeon).", "r²SCAN+rVV10 single point with band energies (12 atoms, 36 k-points, bands at 22 k-points): 25 s on 4 vCPUs (Intel Xeon).", "Together these used 15 vCPU-minutes."]}}